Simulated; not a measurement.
{"formula": "K3P11", "space_group": "Pbcn", "property": "phonon spectrum", "method": {"name": "harmonic phonons by finite displacements in r²SCAN+rVV10", "program": "The DFT code for the forces and phonopy 4.13 for the interpolation, with our own scripts for the force constants and sums", "known_error": "In our tests of r²SCAN on insulators without moments, the highest optical frequency at Γ, without any longitudinal shift, was typically 1.3% from the measured one (91 crystals) and the entropy at 298 K 1.2% (62), with nine in ten within about 6 and 4%, but one soft polar mode was 30% too low."}, "notes": ["The force constants are from frozen waves at 4 distinct wavevectors, on a superlattice that is at least 14 Å across.", "The LO–TO splitting is from Born charges and ε∞ found by perturbation theory with r²SCAN.", "The optical frequencies at Γ are without the shift of the longitudinal modes.", "The sums over the modes are given whether or not the crystal survives to each temperature, and leave out anharmonicity and thermal expansion.", "An instability between the calculated wavevectors could be missed, as could a weak one to a uniform strain.", "The Debye temperature is that of a Debye spectrum with the same mean frequency, and can lie far from the usual one, which rests on the sound waves.", "The dispersion's lines are in the reciprocal axes of the conventional cell, and run from Γ up to the wave that doubles the primitive cell. A point with * is interpolated, which is least sure for the lowest branches, and can make a real mode imaginary. At ζ = 0 the longitudinal modes have their shift for that direction. Only the lowest and the highest modes are listed, and … stands for the rest.", "Wavevectors q are in the reciprocal axes of the conventional cell.", "The remaining notes are on the crystal's structure and ground state.", "The gap in r²SCAN+rVV10 is typically 20 to 30% too narrow, by our tests."], "values": {"has_imaginary_modes": false, "highest_frequency_cm-1": 464, "optical_frequencies_at_gamma_cm-1": [32, 32, 34, 38, 39, 46, 48, 48, 50, 51, 52, 52, 52, 55, 55, 57, 60, 62, 64, 67, 72, 74, 74, 75, 76, 77, 77, 79, 80, 89, 90, 96, 98, 101, 103, 103, 104, 108, 110, 110, 110, 110, 112, 113, 115, 120, 123, 124, 128, 129, 130, 131, 132, 133, 135, 135, 138, 146, 146, 147, 148, 148, 148, 149, 151, 189, 192, 195, 197, 207, 207, 208, 208, 208, 209, 210, 213, 231, 233, 233, 234, 234, 234, 234, 235, 235, 237, 238, 238, 287, 288, 290, 290, 291, 292, 292, 292, 293, 293, 294, 295, 341, 341, 346, 346, 359, 359, 359, 359, 362, 362, 362, 363, 372, 372, 372, 373, 373, 374, 374, 374, 383, 384, 384, 385, 389, 390, 390, 390, 399, 399, 399, 399, 400, 400, 401, 402, 419, 419, 419, 419, 427, 427, 428, 428, 434, 434, 435, 435, 448, 449, 449, 449, 451, 452, 453, 454, 459, 460, 461, 461, 462, 462, 462, 463], "highest_longitudinal_frequency_at_gamma_cm-1": 464, "frequencies_at_zone_boundary_cm-1": {"q = (0, 1/2, 0)": [19, 19, 21, 21, 35, 35, 39, 39, 47, 47, 47, 47, 49, 49, 54, 54, 55, 55, 59, 59, 62, 62, 66, 66, 74, 74, 76, 76, 77, 77, 80, 80, 90, 90, 95, 95, 101, 101, 105, 105, 106, 106, 112, 112, 113, 113, 116, 116, 123, 123, 125, 125, 132, 132, 132, 132, 135, 135, 138, 138, 146, 146, 148, 148, 149, 149, 149, 149, 191, 191, 194, 194, 207, 207, 208, 208, 209, 209, 211, 211, 232, 232, 233, 233, 234, 234, 234, 234, 235, 235, 238, 238, 288, 288, 289, 289, 292, 292, 292, 292, 293, 293, 295, 295, 341, 341, 346, 346, 359, 359, 359, 359, 362, 362, 362, 362, 372, 372, 372, 372, 374, 374, 374, 374, 383, 383, 384, 384, 389, 389, 390, 390, 399, 399, 399, 399, 401, 401, 401, 401, 419, 419, 419, 419, 427, 427, 428, 428, 434, 434, 435, 435, 448, 448, 449, 449, 452, 452, 454, 454, 460, 460, 461, 461, 462, 462, 463, 463], "q = (1/2, 1/2, 1/2)": [29, 29, 29, 29, 40, 40, 40, 40, 46, 46, 46, 46, 57, 57, 57, 57, 60, 60, 60, 60, 67, 67, 67, 67, 75, 75, 75, 75, 84, 84, 84, 84, 88, 88, 88, 88, 107, 107, 107, 107, 108, 108, 108, 108, 114, 114, 114, 114, 121, 121, 121, 121, 127, 127, 127, 127, 134, 134, 134, 134, 146, 146, 146, 146, 149, 149, 149, 149, 194, 194, 194, 194, 206, 206, 206, 206, 211, 211, 211, 211, 233, 233, 233, 233, 236, 236, 236, 236, 239, 239, 239, 239, 289, 289, 289, 289, 292, 292, 292, 292, 294, 294, 294, 294, 343, 343, 343, 343, 359, 359, 359, 359, 362, 362, 362, 362, 373, 373, 373, 373, 373, 373, 373, 373, 384, 384, 384, 384, 389, 389, 389, 389, 399, 399, 399, 399, 401, 401, 401, 401, 419, 419, 419, 419, 428, 428, 428, 428, 435, 435, 435, 435, 449, 449, 449, 449, 452, 452, 452, 452, 460, 460, 460, 460, 462, 462, 462, 462], "q = (1/2, 0, 1/2)": [34, 34, 34, 34, 40, 40, 40, 40, 48, 48, 48, 48, 57, 57, 57, 57, 58, 58, 58, 58, 64, 64, 64, 64, 75, 75, 75, 75, 83, 83, 83, 83, 88, 88, 88, 88, 107, 107, 107, 107, 109, 109, 109, 109, 113, 113, 113, 113, 121, 121, 121, 121, 126, 126, 126, 126, 134, 134, 134, 134, 146, 146, 146, 146, 149, 149, 149, 149, 194, 194, 194, 194, 206, 206, 206, 206, 211, 211, 211, 211, 233, 233, 233, 233, 235, 235, 235, 235, 239, 239, 239, 239, 289, 289, 289, 289, 292, 292, 292, 292, 294, 294, 294, 294, 343, 343, 343, 343, 359, 359, 359, 359, 362, 362, 362, 362, 373, 373, 373, 373, 373, 373, 373, 373, 384, 384, 384, 384, 389, 389, 389, 389, 399, 399, 399, 399, 401, 401, 401, 401, 419, 419, 419, 419, 428, 428, 428, 428, 435, 435, 435, 435, 449, 449, 449, 449, 452, 452, 452, 452, 460, 460, 460, 460, 462, 462, 462, 462]}, "dispersion_cm-1": {"(ζ, 0, 0)": {"ζ = 0": [0, 0, 0, 32, 32, 34, 38, 39, 46, 48, 48, 50, 51, 52, 52, 52, 55, 55, "…", 461, 461, 462, 462, 462, 463], "ζ = 1/4*": [14, 14, 31, 33, 35, 36, 36, 44, 44, 46, 47, 49, 50, 52, 53, "…", 461, 462, 462, 462, 463], "ζ = 1/2*": [24, 24, 27, 27, 41, 41, 42, 42, 47, 47, 48, 48, 52, 52, 55, 55, 58, 58, 60, 60, 66, 66, 67, 67, 73, 73, 76, 76, 77, 77, "…", 453, 453, 460, 460, 461, 461, 462, 462, 462, 462]}, "(0, ζ, 0)": {"ζ = 0": [0, 0, 0, 32, 32, 34, 38, 39, 46, 48, 48, 50, 51, 52, 52, 52, 55, 55, "…", 460, 461, 462, 462, 462, 462, 463], "ζ = 1/4*": [10, 10, 21, 28, 29, 35, 36, 43, 47, 47, 48, 49, 51, 52, 53, "…", 461, 462, 462, 462, 462, 463], "ζ = 1/2": [19, 19, 21, 21, 35, 35, 39, 39, 47, 47, 47, 47, 49, 49, 54, 54, 55, 55, 59, 59, 62, 62, 66, 66, 74, 74, 76, 76, 77, 77, "…", 454, 454, 460, 460, 461, 461, 462, 462, 463, 463]}, "(0, 0, ζ)": {"ζ = 0": [0, 0, 0, 32, 34, 34, 38, 39, 46, 48, 48, 50, 51, 52, 52, 52, 55, 57, "…", 461, 461, 462, 462, 462, 464], "ζ = 1/4*": [11, 13, 26, 34, 35, 35, 38, 40, 40, 47, 49, 50, 51, 53, 55, "…", 461, 461, 462, 462, 462, 464], "ζ = 1/2*": [23, 23, 26, 26, 34, 34, 41, 41, 48, 48, 49, 49, 52, 52, 55, 55, 59, 59, 61, 61, 63, 63, 67, 67, 73, 73, 74, 74, 80, 80, "…", 453, 453, 460, 460, 460, 460, 462, 462, 463, 463]}}, "density_of_states": {"bin_width_cm-1": 25, "percent_of_modes": [1, 6, 9, 5, 9, 9, 1, 2, 5, 7, 0, 7, 0, 2, 10, 7, 5, 7, 7]}, "mean_frequency_cm-1": 243, "mean_frequency_by_element_cm-1": {"K": 104, "P": 282}, "debye_temperature_of_the_mean_frequency_K": 467, "widest_gap_cm-1": 47, "branch_groups": [{"branches": 68, "range_cm-1": [0, 152], "kinetic_energy_percent": {"K": 51, "P": 49}}, {"branches": 12, "range_cm-1": [189, 214], "kinetic_energy_percent": {"P": 91}}, {"branches": 12, "range_cm-1": [231, 240], "kinetic_energy_percent": {"P": 97}}, {"branches": 12, "range_cm-1": [287, 295], "kinetic_energy_percent": {"P": 99}}, {"branches": 4, "range_cm-1": [341, 346], "kinetic_energy_percent": {"P": 100}}, {"branches": 8, "range_cm-1": [359, 363], "kinetic_energy_percent": {"P": 100}}, {"branches": 8, "range_cm-1": [372, 374], "kinetic_energy_percent": {"P": 100}}, {"branches": 8, "range_cm-1": [383, 390], "kinetic_energy_percent": {"P": 100}}, {"branches": 8, "range_cm-1": [399, 402], "kinetic_energy_percent": {"P": 100}}, {"branches": 4, "range_cm-1": [419, 419], "kinetic_energy_percent": {"P": 100}}, {"branches": 4, "range_cm-1": [427, 428], "kinetic_energy_percent": {"P": 100}}, {"branches": 4, "range_cm-1": [434, 435], "kinetic_energy_percent": {"P": 100}}, {"branches": 16, "range_cm-1": [448, 464], "kinetic_energy_percent": {"P": 100}}], "zero_point_energy_meV_per_atom": 45.3, "vibrational_free_energy_meV_per_atom": {"50 K": 44, "100 K": 41, "200 K": 24, "298 K": -1, "600 K": -120, "1000 K": -335}, "vibrational_entropy_J_per_K_mol_atoms": {"50 K": 4.2, "100 K": 10.3, "200 K": 20.9, "298 K": 29.0, "600 K": 45.1, "1000 K": 57.6}, "isochoric_heat_capacity_J_per_K_mol_atoms": {"50 K": 6.3, "100 K": 11.8, "200 K": 18.7, "298 K": 21.6, "600 K": 24.0, "1000 K": 24.6}, "isochoric_specific_heat_at_298_K_J_per_g_K": 0.661, "mean_on_site_force_constant_N_per_m": {"K": 28, "P": 180}, "rms_displacement_along_one_axis_at_298_K_Å": {"K": 0.186, "P": 0.168}, "rms_displacement_along_one_axis_at_0_K_Å": {"K": 0.07, "P": 0.06}, "rms_displacement_by_axis_at_298_K_Å": {"K": {"a": 0.176, "b": 0.185, "c": 0.196}, "P": {"a": 0.169, "b": 0.174, "c": 0.161}}}, "structure": {"cell": {"a": 10.408, "b": 13.93, "c": 10.249}, "sites": [["K", "4c", 0, 0.2047, 0.25], ["K", "8d", 0.2298, 0.4877, 0.0791], ["P", "4c", 0, 0.9705, 0.25], ["P", "8d", 0.0174, 0.3491, 0.5004], ["P", "8d", 0.0802, 0.1326, 0.8865], ["P", "8d", 0.0822, 0.3783, 0.8187], ["P", "8d", 0.0965, 0.2132, 0.5627], ["P", "8d", 0.1825, 0.2409, 0.7606]], "relaxed_in": "r²SCAN+rVV10", "starting_structure": "a calculated one from the Materials Project"}, "ground_state": {"method": "r²SCAN+rVV10", "program": "dft", "energy_above_hull_meV_per_atom": 0, "magnetic_order": "none"}, "notes_on_the_results": {"notes": ["The zone's boundary is listed only where a wave doubles the cell. The softest mode there has 73% of its kinetic energy on P and 27% on K."]}, "run_times": {"this_property": ["r²SCAN+rVV10 single point, 109 runs: from 30 s (56 atoms, 32 k-points) to 4.8 min (112 atoms, 16 k-points) on 16 vCPUs, summing to 3.8 h.", "r²SCAN DFPT permittivity and Born charges with their ground state (56 atoms, 18 k-points, further k-points of its own for the field's response): 2.5 min on 16 vCPUs (Intel Xeon).", "phonopy, phonon spectrum and thermal properties from given force constants (56 atoms): 29 s on 4 vCPUs (Intel Xeon).", "phonopy, phonon density of states from given force constants (56 atoms): 3 s on 4 vCPUs (Intel Xeon).", "phonopy, phonon dispersion from given force constants (56 atoms): 3 s on 4 vCPUs (Intel Xeon).", "Together these used 61 vCPU-hours."]}}